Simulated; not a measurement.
{"formula": "RbWOBr4", "space_group": "C2/m", "property": "electric field gradients and quadrupole couplings", "method": {"name": "r²SCAN+U+rVV10 (U = 3 eV on W)", "program": "dft", "known_error": "In our tests on 74 crystals, none a known magnet or with a U, 83 quadrupole couplings lay typically 10% from the measured ones, but small ones can be far off, and in four salts with nearly degenerate d orbitals Fe's Mössbauer splittings were mostly 1.6 to 3 times too large."}, "notes": ["The gradients are for atoms at rest. Vzz is the tensor's principal value of largest size. A coupling is the size of eQVzz/h, for the isotope's tabulated quadrupole moment Q (Stone, IAEA, INDC(NDS)-0833, 2021). A site's number counts its element's sites in the structure's order.", "Spin–orbit coupling is left out, which can move the gradients at and beside W. In our tests it moved some heavy elements' by next to nothing, and Bi's in Bi₂Se₃ by over half.", "We haven't compared a gradient at W with measurement, so the known error doesn't cover it.", "The gradients are those of the magnetic state, whose order, uneven filling of the orbitals or slight distortion can give a site a gradient or an asymmetry that the structure's symmetry forbids. Where it makes a site's atoms differ, the largest is given. An NQR line leaves out the hyperfine field of that order, which would split it.", "The remaining notes are on the crystal's structure and ground state.", "The magnetic orders were compared without spin–orbit coupling, which is strong on W, and can change which is lowest.", "r²SCAN+U+rVV10 can choose the wrong magnetic order, or give one to a crystal that really has none.", "A U can give moments to a compound with one d electron that really has none, as it does the metal SrVO₃, and VO₂, whose ions really pair."], "caution": "Some of these results are doubtful; see the notes after them.", "values": {"sites": {"Rb": {"Vzz_1e21_V_per_m2": 3.1, "asymmetry": 1.0, "isotope": "87Rb", "quadrupole_coupling_size_MHz": 10.0, "highest_NQR_line_MHz": 5.78}, "W": {"Vzz_1e21_V_per_m2": -29.2, "asymmetry": 0.27}, "O": {"Vzz_1e21_V_per_m2": 1.14, "asymmetry": 0.48, "isotope": "17O", "quadrupole_coupling_size_MHz": 0.707, "highest_NQR_line_MHz": 0.203}, "Br1": {"Vzz_1e21_V_per_m2": 29.2, "asymmetry": 0.26, "Vzz_axis": "towards a neighbouring W", "isotope": "79Br", "quadrupole_coupling_size_MHz": 218, "highest_NQR_line_MHz": 110}, "Br2": {"Vzz_1e21_V_per_m2": 28.6, "asymmetry": 0.31, "Vzz_axis": "towards a neighbouring W", "isotope": "79Br", "quadrupole_coupling_size_MHz": 214, "highest_NQR_line_MHz": 109}}}, "structure": {"cell": {"a": 13.301, "b": 3.795, "c": 8.024, "beta": 108.61}, "sites": [["Rb", "2a", 0, 0, 0], ["W", "2d", 0, 0.5, 0.5], ["O", "2c", 0, 0, 0.5], ["Br", "4i", 0.3532, 0, 0.2039], ["Br", "4i", 0.3611, 0, 0.6536]], "relaxed_in": "r²SCAN+U+rVV10 (U = 3 eV on W)", "starting_structure": "a calculated one, made by putting other elements into a structure from the Materials Project or the Crystallography Open Database and relaxing it with the learned potential PET-OMat"}, "ground_state": {"method": "r²SCAN+U+rVV10", "program": "dft", "energy_above_hull_meV_per_atom": 15, "magnetic_order": "antiferromagnetic"}, "notes_on_the_results": {"notes": ["By Löwdin's projections, Br1's p orbital along the axis of Vzz holds 1.63 electrons, and the two across it 1.89 each on average; Br2's p orbital along the axis of Vzz holds 1.63 electrons, and the two across it 1.88 each on average. These counts move charge from anions to cations, so they compare only between sites with like neighbours, and to about 0.03 electron. In our tests such counts followed large changes of a gradient, but not always those of about 10%.", "Where the asymmetry is near 1, Vzz's sign and axis say little.", "The remaining notes are on the crystal's structure and ground state.", "The electrons with a U may settle in several states, and this is the lowest that a search found in this cell.", "The gap in r²SCAN+U+rVV10 may be too narrow, but a U on Mo or W can also open a gap in a crystal that is really a metal."]}, "run_times": {"this_property": ["r²SCAN+U+rVV10 single point with electric field gradients (14 atoms, 120 k-points, spin-polarised): 35 s on 16 vCPUs (Intel Xeon).", "r²SCAN+U+rVV10 single point (14 atoms, 120 k-points, spin-polarised): 37 s on 16 vCPUs (Intel Xeon).", "Together these used 19 vCPU-minutes."]}}